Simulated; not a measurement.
{"formula": "Mg4NiRh3", "space_group": "R-3m", "property": "electric field gradients and quadrupole couplings", "method": {"name": "r²SCAN", "program": "our DFT code", "known_error": "In our tests on 74 crystals, 83 quadrupole couplings of various elements lay typically 10% from the measured ones, and within 25% four times in five, though small ones can be far off."}, "notes": ["The gradients are for atoms at rest. Vzz is the tensor's principal value of largest size. A coupling is the size of eQVzz/h, for the isotope's tabulated quadrupole moment Q (Stone, IAEA, INDC(NDS)-0833, 2021). A site's number counts its element's sites in the structure's order.", "The gradient at Ni is less sure than the known error says. In our repeats of gradients over 0.3 × 10²¹ V/m² that passed our other checks, our DFT code's and VASP's sizes differed by over a quarter at 17 of 48 sites of Ni and 12 of 44 of Ir, against 4% of all others."], "caution": "Some of these results are doubtful; see the notes after them.", "values": {"sites": {"Mg1": {"Vzz_1e21_V_per_m2": 0.28, "asymmetry": 0.0, "Vzz_axis": "along c (along its bonds to Ni and Rh)", "isotope": "25Mg", "quadrupole_coupling_size_MHz": 1.36, "highest_NQR_line_MHz": 0.409}, "Mg2": {"Vzz_1e21_V_per_m2": -0.28, "asymmetry": 0.0, "Vzz_axis": "along c (towards a neighbouring Rh)", "isotope": "25Mg", "quadrupole_coupling_size_MHz": 1.33, "highest_NQR_line_MHz": 0.398}, "Ni": {"Vzz_1e21_V_per_m2": 0.45, "asymmetry": 0.0, "isotope": "61Ni", "quadrupole_coupling_size_MHz": 1.75, "highest_NQR_line_MHz": 0.875}, "Rh1": {"Vzz_1e21_V_per_m2": -0.88, "asymmetry": 0.0}, "Rh2": {"Vzz_1e21_V_per_m2": 0.08, "asymmetry": 0.0}}}, "structure": {"cell": {"a": 4.342, "c": 21.281}, "sites": [["Mg", "6c", 0, 0, 0.1251], ["Mg", "6c", 0, 0, 0.3751], ["Ni", "3a", 0, 0, 0], ["Rh", "3b", 0, 0, 0.5], ["Rh", "6c", 0, 0, 0.2522]], "relaxed_in": "r²SCAN", "starting_structure": "a calculated one from the Alexandria database"}, "ground_state": {"method": "r²SCAN", "program": "our DFT code", "energy_above_hull_meV_per_atom": 9, "magnetic_order": "none"}, "notes_on_the_results": {"notes": ["At Ni, Rh1 and Rh2, a coarser mesh of k-points may change the gradient by up to a quarter, or by 0.04 × 10²¹ V/m² where it is small."]}, "run_times": {"this_property": ["Our DFT code, r²SCAN single point with electric field gradients (8 atoms, 4,000 k-points): 20 s on 16 vCPUs (AMD EPYC).", "Our DFT code, r²SCAN single point with electric field gradients (8 atoms, 1,728 k-points): 34 s on 4 vCPUs (AMD EPYC).", "Together these used 7.6 vCPU-minutes."]}}